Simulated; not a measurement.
{"series": "Responses to fields and strains: Wurtzites with 4 Y on cation sites, in a cell of 48 formula units, as a film at +1% strain", "what_changes": "the host", "about": "These values are gathered from the members' own records, and the series may have further members that aren't given here. A pair of members is compared in the methods that have both. The methods disagree on it if two put it in opposite orders, each by more than any stated margin, and it's otherwise too close to tell if one is within that margin. Signs are counted likewise. A percentage is null where the mean size is within the margin. Agreement between methods doesn't show that they're right.", "quantities": [{"quantity": "the wurtzite phase's static permittivity along c", "methods_and_checks": [{"for": ["AlN", "Al0.75Sc0.25N", "Al0.67Sc0.33N"], "about": "DFT, for one domain at 0 K, from structures that the learned potential PET-MAD proposed. Each functional has its own relaxations. Against measurements, the static permittivity of stress-free cells in r²SCAN+rVV10 had errors of −35 to +15% (9 values) in AlN and its alloys."}, {"for": ["GaN"], "about": "DFT, for one domain at 0 K, from structures that the learned potential PET-MAD proposed. Each functional has its own relaxations. Against measurements, the static permittivity of stress-free cells in r²SCAN+rVV10 had errors of +0 to +1% (2 values) in GaN."}], "members": [{"member": "AlN", "r²SCAN+rVV10": 10.51, "r²SCAN": 10.53, "PBEsol": 11.28, "LDA": 10.99}, {"member": "GaN", "r²SCAN+rVV10": 11.82, "r²SCAN": 11.9, "PBEsol": 12.56, "LDA": 12.06}, {"member": "Al0.75Sc0.25N", "r²SCAN+rVV10": 14.0, "r²SCAN": 14.03, "PBEsol": 15.1, "LDA": 14.85}, {"member": "Al0.67Sc0.33N", "r²SCAN+rVV10": 14.85, "r²SCAN": 14.8, "PBEsol": 16.2, "LDA": 16.04}], "agreement": {"margin": 0.05, "all methods": {"on_each_member's_sign": {"agree": 4, "disagree": 0}, "on_each_pair's_order": {"agree": 6, "disagree": 0}}, "r²SCAN against r²SCAN+rVV10": {"on_each_member's_sign": {"agree": 4, "disagree": 0}, "on_each_pair's_order": {"agree": 6, "disagree": 0}, "mean_difference": 0.02, "mean_absolute_difference_as_percent_of_the_mean_size": 0.4, "mean_absolute_difference_in_changes_between_members_as_percent_of_their_mean_size": 2.6}, "PBEsol against r²SCAN+rVV10": {"on_each_member's_sign": {"agree": 4, "disagree": 0}, "on_each_pair's_order": {"agree": 6, "disagree": 0}, "mean_difference": 0.99, "mean_absolute_difference_as_percent_of_the_mean_size": 7.7, "mean_absolute_difference_in_changes_between_members_as_percent_of_their_mean_size": 14.2}, "LDA against r²SCAN+rVV10": {"on_each_member's_sign": {"agree": 4, "disagree": 0}, "on_each_pair's_order": {"agree": 6, "disagree": 0}, "mean_difference": 0.69, "mean_absolute_difference_as_percent_of_the_mean_size": 5.4, "mean_absolute_difference_in_changes_between_members_as_percent_of_their_mean_size": 21.2}}}, {"quantity": "the wurtzite phase's e33, in C/m²", "methods_and_checks": [{"for": ["AlN", "Al0.75Sc0.25N", "Al0.67Sc0.33N"], "about": "DFT, for one domain at 0 K, from structures that the learned potential PET-MAD proposed. Each functional has its own relaxations. Against measurements, the constants e of stress-free cells in r²SCAN+rVV10 had errors of −13 to +24% (14 values) in AlN and its alloys."}, {"for": ["GaN"], "about": "DFT, for one domain at 0 K, from structures that the learned potential PET-MAD proposed. Each functional has its own relaxations. This quantity wasn't checked against measurements in GaN."}], "members": [{"member": "AlN", "r²SCAN+rVV10": 1.9, "r²SCAN": 1.85, "PBEsol": 2.02, "LDA": 2.08}, {"member": "GaN", "r²SCAN+rVV10": 1.28, "r²SCAN": 1.21, "PBEsol": 1.26, "LDA": 1.34}, {"member": "Al0.75Sc0.25N", "r²SCAN+rVV10": 2.64, "r²SCAN": 2.57, "PBEsol": 2.84, "LDA": 2.96}, {"member": "Al0.67Sc0.33N", "r²SCAN+rVV10": 2.94, "r²SCAN": 2.84, "PBEsol": 3.19, "LDA": 3.36}], "agreement": {"margin": 0.015, "all methods": {"on_each_member's_sign": {"agree": 4, "disagree": 0}, "on_each_pair's_order": {"agree": 6, "disagree": 0}}, "r²SCAN against r²SCAN+rVV10": {"on_each_member's_sign": {"agree": 4, "disagree": 0}, "on_each_pair's_order": {"agree": 6, "disagree": 0}, "mean_difference": -0.0725, "mean_absolute_difference_as_percent_of_the_mean_size": 3.3, "mean_absolute_difference_in_changes_between_members_as_percent_of_their_mean_size": 2.6}, "PBEsol against r²SCAN+rVV10": {"on_each_member's_sign": {"agree": 4, "disagree": 0}, "on_each_pair's_order": {"agree": 6, "disagree": 0}, "mean_difference": 0.137, "mean_absolute_difference_as_percent_of_the_mean_size": 6.7, "mean_absolute_difference_in_changes_between_members_as_percent_of_their_mean_size": 15.6}, "LDA against r²SCAN+rVV10": {"on_each_member's_sign": {"agree": 4, "disagree": 0}, "on_each_pair's_order": {"agree": 6, "disagree": 0}, "mean_difference": 0.245, "mean_absolute_difference_as_percent_of_the_mean_size": 11.2, "mean_absolute_difference_in_changes_between_members_as_percent_of_their_mean_size": 21.3}}}, {"quantity": "the wurtzite phase's d33 with its plane clamped, in pm/V", "methods_and_checks": [{"for": ["AlN", "Al0.75Sc0.25N", "Al0.67Sc0.33N"], "about": "DFT, for one domain at 0 K, from structures that the learned potential PET-MAD proposed. Each functional has its own relaxations. Against measurements, the constants d of stress-free cells in r²SCAN+rVV10 had errors of −22 to +28% (9 values) in AlN and its alloys."}, {"for": ["GaN"], "about": "DFT, for one domain at 0 K, from structures that the learned potential PET-MAD proposed. Each functional has its own relaxations. This quantity wasn't checked against measurements in GaN."}], "members": [{"member": "AlN", "r²SCAN+rVV10": 6.21, "r²SCAN": 6.03, "PBEsol": 7.24, "LDA": 7.15}, {"member": "GaN", "r²SCAN+rVV10": 4.03, "r²SCAN": 3.87, "PBEsol": 4.24, "LDA": 4.21}, {"member": "Al0.75Sc0.25N", "r²SCAN+rVV10": 12.81, "r²SCAN": 12.4, "PBEsol": 15.6, "LDA": 15.68}, {"member": "Al0.67Sc0.33N", "r²SCAN+rVV10": 16.89, "r²SCAN": 16.05, "PBEsol": 21.17, "LDA": 21.79}], "agreement": {"margin": 0.05, "all methods": {"on_each_member's_sign": {"agree": 4, "disagree": 0}, "on_each_pair's_order": {"agree": 6, "disagree": 0}}, "r²SCAN against r²SCAN+rVV10": {"on_each_member's_sign": {"agree": 4, "disagree": 0}, "on_each_pair's_order": {"agree": 6, "disagree": 0}, "mean_difference": -0.397, "mean_absolute_difference_as_percent_of_the_mean_size": 4.0, "mean_absolute_difference_in_changes_between_members_as_percent_of_their_mean_size": 5.0}, "PBEsol against r²SCAN+rVV10": {"on_each_member's_sign": {"agree": 4, "disagree": 0}, "on_each_pair's_order": {"agree": 6, "disagree": 0}, "mean_difference": 2.08, "mean_absolute_difference_as_percent_of_the_mean_size": 20.8, "mean_absolute_difference_in_changes_between_members_as_percent_of_their_mean_size": 30.9}, "LDA against r²SCAN+rVV10": {"on_each_member's_sign": {"agree": 4, "disagree": 0}, "on_each_pair's_order": {"agree": 6, "disagree": 0}, "mean_difference": 2.22, "mean_absolute_difference_as_percent_of_the_mean_size": 22.3, "mean_absolute_difference_in_changes_between_members_as_percent_of_their_mean_size": 35.6}}}, {"quantity": "the wurtzite phase's thickness coupling kt², in %", "methods_and_checks": [{"for": ["AlN", "Al0.75Sc0.25N", "Al0.67Sc0.33N"], "about": "DFT, for one domain at 0 K, from structures that the learned potential PET-MAD proposed. Each functional has its own relaxations. Against measurements, the coupling of stress-free cells in r²SCAN+rVV10 had errors of −4 to +94% (7 values) in AlN and its alloys."}, {"for": ["GaN"], "about": "DFT, for one domain at 0 K, from structures that the learned potential PET-MAD proposed. Each functional has its own relaxations. This quantity wasn't checked against measurements in GaN."}], "members": [{"member": "AlN", "r²SCAN+rVV10": 11.3, "r²SCAN": 10.7, "PBEsol": 12.7, "LDA": 13.3}, {"member": "GaN", "r²SCAN+rVV10": 4.7, "r²SCAN": 4.3, "PBEsol": 4.6, "LDA": 5.0}, {"member": "Al0.75Sc0.25N", "r²SCAN+rVV10": 21.4, "r²SCAN": 20.4, "PBEsol": 24.9, "LDA": 26.1}, {"member": "Al0.67Sc0.33N", "r²SCAN+rVV10": 27.4, "r²SCAN": 25.8, "PBEsol": 32.0, "LDA": 34.0}], "agreement": {"margin": 0.15, "all methods": {"on_each_member's_sign": {"agree": 4, "disagree": 0}, "on_each_pair's_order": {"agree": 6, "disagree": 0}}, "r²SCAN against r²SCAN+rVV10": {"on_each_member's_sign": {"agree": 4, "disagree": 0}, "on_each_pair's_order": {"agree": 6, "disagree": 0}, "mean_difference": -0.9, "mean_absolute_difference_as_percent_of_the_mean_size": 5.6, "mean_absolute_difference_in_changes_between_members_as_percent_of_their_mean_size": 5.1}, "PBEsol against r²SCAN+rVV10": {"on_each_member's_sign": {"agree": 4, "disagree": 0}, "on_each_pair's_order": {"agree": 6, "disagree": 0}, "mean_difference": 2.35, "mean_absolute_difference_as_percent_of_the_mean_size": 14.8, "mean_absolute_difference_in_changes_between_members_as_percent_of_their_mean_size": 20.7}, "LDA against r²SCAN+rVV10": {"on_each_member's_sign": {"agree": 4, "disagree": 0}, "on_each_pair's_order": {"agree": 6, "disagree": 0}, "mean_difference": 3.4, "mean_absolute_difference_as_percent_of_the_mean_size": 21.0, "mean_absolute_difference_in_changes_between_members_as_percent_of_their_mean_size": 27.6}}}, {"quantity": "the wurtzite phase's C33, in GPa", "methods_and_checks": [{"for": ["AlN", "Al0.75Sc0.25N", "Al0.67Sc0.33N"], "about": "DFT, for one domain at 0 K, from structures that the learned potential PET-MAD proposed. Each functional has its own relaxations. Against measurements, the stiffness of stress-free cells in r²SCAN+rVV10 had errors of −16 to +14% (19 values) in AlN and its alloys."}, {"for": ["GaN"], "about": "DFT, for one domain at 0 K, from structures that the learned potential PET-MAD proposed. Each functional has its own relaxations. Against measurements, the stiffness of stress-free cells in r²SCAN+rVV10 had errors of −2 to +5% (5 values) in GaN."}], "members": [{"member": "AlN", "r²SCAN+rVV10": 306.0, "r²SCAN": 306.0, "PBEsol": 278.0, "LDA": 291.0}, {"member": "GaN", "r²SCAN+rVV10": 317.0, "r²SCAN": 314.0, "PBEsol": 298.0, "LDA": 318.0}, {"member": "Al0.75Sc0.25N", "r²SCAN+rVV10": 206.0, "r²SCAN": 207.0, "PBEsol": 182.0, "LDA": 189.0}, {"member": "Al0.67Sc0.33N", "r²SCAN+rVV10": 174.0, "r²SCAN": 177.0, "PBEsol": 151.0, "LDA": 154.0}], "agreement": {"margin": 1.5, "all methods": {"on_each_member's_sign": {"agree": 4, "disagree": 0}, "on_each_pair's_order": {"agree": 6, "disagree": 0}}, "r²SCAN against r²SCAN+rVV10": {"on_each_member's_sign": {"agree": 4, "disagree": 0}, "on_each_pair's_order": {"agree": 6, "disagree": 0}, "mean_difference": 0.25, "mean_absolute_difference_as_percent_of_the_mean_size": 0.7, "mean_absolute_difference_in_changes_between_members_as_percent_of_their_mean_size": 3.6}, "PBEsol against r²SCAN+rVV10": {"on_each_member's_sign": {"agree": 4, "disagree": 0}, "on_each_pair's_order": {"agree": 6, "disagree": 0}, "mean_difference": -23.5, "mean_absolute_difference_as_percent_of_the_mean_size": 9.4, "mean_absolute_difference_in_changes_between_members_as_percent_of_their_mean_size": 5.3}, "LDA against r²SCAN+rVV10": {"on_each_member's_sign": {"agree": 4, "disagree": 0}, "on_each_pair's_order": {"agree": 6, "disagree": 0}, "mean_difference": -12.8, "mean_absolute_difference_as_percent_of_the_mean_size": 5.3, "mean_absolute_difference_in_changes_between_members_as_percent_of_their_mean_size": 12.3}}}]}